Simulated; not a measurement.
{"formula": "VCrCoGa", "space_group": "F-43m", "property": "Bader charges", "method": {"name": "r²SCAN, with Bader's analysis of the density", "program": "our DFT code", "known_error": "In our tests on over 100 crystals, our DFT code's and VASP's mean charges of an element differed by 0.01 e in the median, and by about 0.3 e at most, in perchlorates, where our DFT code's match a calculation with all the electrons."}, "notes": ["A Bader charge is not an oxidation state: in a salt it's usually smaller, and in an alloy it also counts how the atoms share the space.", "Our own script averages the atoms' charges, and gives any maximum of the density on a bond between two like atoms of a non-metal or metalloid to those atoms.", "Electrons between the atoms, as in an electride, count as an atom's unless the density has a maximum there.", "The remaining notes are on the crystal's structure and ground state.", "r²SCAN puts the magnetic metals Cr, Fe and Co too low in energy beside many of their compounds, so one that has been made can seem unstable, most of all where that element is among its competing phases.", "r²SCAN can give a metal moments that are too large, or that the real one lacks, and can choose the wrong order."], "values": {"mean_charges_e": {"V": 0.8, "Cr": 0.2, "Co": -0.73, "Ga": -0.27}, "mean_basin_volumes_Å3": {"V": 10.4, "Cr": 11.9, "Co": 13.7, "Ga": 13.6}}, "structure": {"cell": {"a": 5.831}, "sites": [["V", "4a", 0, 0, 0], ["Cr", "4c", 0.25, 0.25, 0.25], ["Co", "4d", 0.75, 0.75, 0.75], ["Ga", "4b", 0.5, 0.5, 0.5]], "relaxed_in": "r²SCAN", "starting_structure": "a calculated one from the Open Quantum Materials Database"}, "ground_state": {"method": "r²SCAN", "program": "our DFT code", "energy_above_hull_meV_per_atom": 130, "magnetic_order": "ferrimagnetic"}, "run_times": {"this_property": ["Our DFT code, r²SCAN single point with Bader charges (4 atoms, 16×16×16 k-mesh, spin-polarised): 88 s on 4 vCPUs (Intel Xeon)."]}}